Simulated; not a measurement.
{"material": "amorphous Si₀.₉Mg₀.₁O₁.₉ on InSb", "family": "amorphous insulators on silicon, germanium and other cubic channels", "design": {"channel": "InSb", "host": "Si", "guest": "Mg", "share": 0.1, "nitrogen": 0}, "what": "one periodic stack of amorphous Si₀.₉Mg₀.₁O₁.₉ and InSb(001), with two interfaces", "formula": "In48Mg7O145Sb40Si63", "method": "A stack is periodic, with two abrupt interfaces on InSb(001), and has no native oxide, interlayer, hydrogen or fixed charge. Both of the channel's faces end in In. The insulator has just enough extra anions to take the electrons of the faces' cut bonds. The insulator was melted and quenched between the faces by the learned potential PET-MAD, with every mass set to 25 u, under restraints that keep the channel whole, its back bonds free of anions, the anions apart and the film unpolarised. Then r²SCAN relaxed it for up to about eight steps at one k-point, with the channel's inner planes held, and lined up the two sides by the potentials at their atoms. The insulator's edges are medians over 6 cells of the glass alone, which PET-MAD quenched and r²SCAN relaxed. They are from PBE0 with 1/ε∞ of exact exchange, in one snapshot of PET-MAD's zero-point and 300 K vibrations. The channel's edges are HSE06's at r²SCAN's lattice, with the valence edge raised as spin–orbit coupling raises r²SCAN's. The code is our DFT code, but for the channel's lattice and spin–orbit shift and the glass's ε∞, which are VASP's.", "check_against_measurements": {"summary": "This method failed its check, against internal photoemission from one group on 12 channels and photoemission from seven groups on silicon. Between channels, a change in the insulator's conduction edge over the channel's valence edge was 0.68 eV off (root mean square), where 0.5 was allowed and predicting no change gives 0.70. A change of insulator was 0.69 eV off for electrons, against 0.64, and 0.87 for holes, against 0.92. Without silica, both were about twice as far off as predicting no change. Against internal photoemission, the conduction edges of insulators other than silica lay 0.5 eV too low on silicon, on average, and 0.5 eV too high on germanium. Barriers for holes were 0.7 eV too high on average, and Al₂O₃'s and HfO₂'s on silicon 0.9 to 2.3 eV too high. Nine of the alloy channels weren't compared, SiGe among them. The channel's gap, which the barrier for electrons subtracts, is unchecked, as are the density, the permittivity and the bonds.", "properties": {}}, "caveats": ["The potential feels no long-range field, and it sets where the ions near the interface end up, and so the interface's dipole. Melting eight pairs again in r²SCAN moved their mean barriers by up to 0.7 eV, and the standard errors leave that out.", "A stack has a gap if r²SCAN gives it over 0.3 eV at its one k-point. The others are averaged in, and the mean is unsound if they are the majority.", "By our own rule, a cell is partly crystallised if its cations' strongest Bragg peak is over half a perfect crystal's. Glassy ones have 0.15 to 0.4 of it, and some lie between.", "The hybrid's gaps of these glasses can miss those of real films by about 2 eV either way. Silica's is 9.9 eV against a measured 8.9 (Afanas'ev and Stesmans, 2000)."], "caution": "Some of these results are doubtful; see the notes after them.", "this_stack": {"electron_barrier_ev": 3.249, "hole_barrier_ev": 5.6, "r2scan_gap_at_one_k_point_ev": 0.813}, "mean_of_all_stacks": {"electron_barrier_ev": 4.613, "hole_barrier_ev": 4.239, "percent_with_a_gap": 90.0}, "partly_crystallised": false, "strongest_bragg_peak_of_the_cations": 0.166, "mean_atom_of_the_channel_faces": {"bonds_to_insulator_anions": 2.312, "bonds_to_insulator_cations": 0.188, "bonds_along_the_face": 0.0, "share_with_under_four_bonds": 0.062}, "largest_force_left_ev_angstrom": 0.109, "quench_ps": 13.8, "structure_from_learned_potential": {"lattice_angstrom": [[13.113, 0.0, 0.0], [0.0, 13.113, 0.0], [0.0, 0.0, 35.6]], "sites_fractional": [["In", 0.9844, 0.0031, 0.4579], ["In", 0.2675, 0.3045, 0.4819], ["In", 0.0724, 0.5466, 0.4591], ["In", 0.2699, 0.7604, 0.4413], ["In", 0.5212, 0.0162, 0.4583], ["In", 0.6933, 0.2596, 0.4598], ["In", 0.495, 0.5173, 0.4546], ["In", 0.7174, 0.6894, 0.4538], ["Sb", 0.1417, 0.3726, 0.418], ["Sb", 0.3648, 0.133, 0.4212], ["Sb", 0.1231, 0.8894, 0.411], ["Sb", 0.386, 0.627, 0.3999], ["Sb", 0.6032, 0.3816, 0.4064], ["Sb", 0.8548, 0.1407, 0.4194], ["Sb", 0.6357, 0.8695, 0.415], ["Sb", 0.8901, 0.6147, 0.4143], ["In", 0.9975, 0.2504, 0.3713], ["In", 0.2594, 0.0084, 0.3691], ["In", 0.0003, 0.7543, 0.3689], ["In", 0.2488, 0.4959, 0.3659], ["In", 0.4848, 0.2361, 0.3678], ["In", 0.7534, 0.0017, 0.3693], ["In", 0.5129, 0.7653, 0.3647], ["In", 0.7539, 0.4997, 0.3681], ["Sb", 0.125, 0.125, 0.3223], ["Sb", 0.375, 0.375, 0.3223], ["Sb", 0.125, 0.625, 0.3223], ["Sb", 0.375, 0.875, 0.3223], ["Sb", 0.625, 0.125, 0.3223], ["Sb", 0.875, 0.375, 0.3223], ["Sb", 0.625, 0.625, 0.3223], ["Sb", 0.875, 0.875, 0.3223], ["In", 0.0, 0.0, 0.2763], ["In", 0.25, 0.25, 0.2763], ["In", 0.0, 0.5, 0.2763], ["In", 0.25, 0.75, 0.2763], ["In", 0.5, 0.0, 0.2763], ["In", 0.75, 0.25, 0.2763], ["In", 0.5, 0.5, 0.2763], ["In", 0.75, 0.75, 0.2763], ["Sb", 0.125, 0.375, 0.2302], ["Sb", 0.375, 0.125, 0.2302], ["Sb", 0.125, 0.875, 0.2302], ["Sb", 0.375, 0.625, 0.2302], ["Sb", 0.625, 0.375, 0.2302], ["Sb", 0.875, 0.125, 0.2302], ["Sb", 0.625, 0.875, 0.2302], ["Sb", 0.875, 0.625, 0.2302], ["In", 0.0, 0.25, 0.1842], ["In", 0.25, 0.0, 0.1842], ["In", 0.0, 0.75, 0.1842], ["In", 0.25, 0.5, 0.1842], ["In", 0.5, 0.25, 0.1842], ["In", 0.75, 0.0, 0.1842], ["In", 0.5, 0.75, 0.1842], ["In", 0.75, 0.5, 0.1842], ["Sb", 0.125, 0.125, 0.1381], ["Sb", 0.375, 0.375, 0.1381], ["Sb", 0.125, 0.625, 0.1381], ["Sb", 0.375, 0.875, 0.1381], ["Sb", 0.625, 0.125, 0.1381], ["Sb", 0.875, 0.375, 0.1381], ["Sb", 0.625, 0.625, 0.1381], ["Sb", 0.875, 0.875, 0.1381], ["In", 0.0102, 0.9861, 0.0927], ["In", 0.2512, 0.2468, 0.0945], ["In", 0.9891, 0.5087, 0.0911], ["In", 0.2511, 0.7452, 0.0893], ["In", 0.503, 0.9978, 0.092], ["In", 0.7516, 0.2469, 0.0942], ["In", 0.5087, 0.4944, 0.0936], ["In", 0.755, 0.7434, 0.0913], ["Sb", 0.1341, 0.3804, 0.051], ["Sb", 0.3654, 0.1163, 0.0483], ["Sb", 0.1038, 0.8452, 0.0397], ["Sb", 0.3946, 0.6259, 0.0463], ["Sb", 0.642, 0.3813, 0.0493], ["Sb", 0.8743, 0.1095, 0.0541], ["Sb", 0.6442, 0.8878, 0.0484], ["Sb", 0.8885, 0.6432, 0.0418], ["In", 0.0231, 0.2249, 0.018], ["In", 0.2144, 0.0058, 0.008], ["In", 0.9871, 0.806, 0.9664], ["In", 0.2966, 0.4645, 0.0088], ["In", 0.5016, 0.2524, 0.0145], ["In", 0.7972, 0.9709, 0.996], ["In", 0.5242, 0.7615, 0.004], ["In", 0.7494, 0.5343, 0.9952], ["O", 0.3097, 0.0862, 0.8389], ["O", 0.0952, 0.2405, 0.7823], ["Si", 0.1404, 0.3802, 0.6193], ["O", 0.3896, 0.3462, 0.9848], ["O", 0.7021, 0.7508, 0.8378], ["Mg", 0.3632, 0.159, 0.8802], ["Si", 0.4106, 0.5725, 0.8083], ["Si", 0.6819, 0.1473, 0.744], ["O", 0.9733, 0.0848, 0.7823], ["Si", 0.7019, 0.6206, 0.6428], ["O", 0.9882, 0.9595, 0.8552], ["Si", 0.8223, 0.8855, 0.5731], ["Si", 0.4934, 0.2109, 0.5169], ["Si", 0.017, 0.1749, 0.8089], ["O", 0.5318, 0.5815, 0.8047], ["Si", 0.8965, 0.6878, 0.6025], ["O", 0.5715, 0.3749, 0.6803], ["O", 0.7008, 0.5569, 0.8498], ["Si", 0.3811, 0.0028, 0.6703], ["O", 0.1349, 0.4768, 0.9015], ["O", 0.8345, 0.3228, 0.6482], ["O", 0.9918, 0.3957, 0.8545], ["Si", 0.3433, 0.9172, 0.5962], ["O", 0.0978, 0.7637, 0.6894], ["O", 0.7502, 0.073, 0.9579], ["O", 0.873, 0.2681, 0.8916], ["O", 0.635, 0.4518, 0.9709], ["O", 0.0543, 0.0805, 0.6404], ["O", 0.437, 0.0922, 0.7798], ["O", 0.914, 0.864, 0.462], ["O", 0.2066, 0.6368, 0.4757], ["O", 0.2854, 0.2906, 0.7839], ["O", 0.8026, 0.1256, 0.6494], ["O", 0.6989, 0.266, 0.9467], ["O", 0.5265, 0.9234, 0.5076], ["Si", 0.2644, 0.3976, 0.8045], ["Si", 0.1678, 0.6631, 0.6861], ["O", 0.5533, 0.2227, 0.6268], ["O", 0.6789, 0.7814, 0.9131], ["Si", 0.419, 0.8672, 0.9218], ["Si", 0.0035, 0.0863, 0.9571], ["Si", 0.9003, 0.0798, 0.7461], ["O", 0.6113, 0.1058, 0.9089], ["O", 0.3279, 0.4627, 0.7109], ["Si", 0.1957, 0.8691, 0.9046], ["Si", 0.3219, 0.051, 0.5362], ["Si", 0.3298, 0.8825, 0.7465], ["O", 0.1063, 0.1046, 0.9844], ["Si", 0.2025, 0.2182, 0.7623], ["Si", 0.6159, 0.1878, 0.587], ["O", 0.6336, 0.5633, 0.4827], ["O", 0.9491, 0.9802, 0.9709], ["Si", 0.0498, 0.1708, 0.6094], ["O", 0.0968, 0.5649, 0.6785], ["Si", 0.1155, 0.156, 0.5241], ["O", 0.8303, 0.8593, 0.8762], ["Si", 0.5973, 0.5779, 0.7664], ["O", 0.8974, 0.5093, 0.671], ["O", 0.3446, 0.9701, 0.714], ["Mg", 0.1072, 0.4136, 0.5336], ["Si", 0.4187, 0.862, 0.5049], ["O", 0.991, 0.6453, 0.6274], ["Si", 0.4765, 0.3429, 0.8341], ["O", 0.8149, 0.5444, 0.5062], ["O", 0.0222, 0.8573, 0.7512], ["O", 0.7948, 0.6844, 0.6278], ["O", 0.6668, 0.4949, 0.5552], ["Si", 0.3291, 0.0523, 0.798], ["Si", 0.3778, 0.6582, 0.6445], ["O", 0.9089, 0.9587, 0.6663], ["O", 0.641, 0.2619, 0.7335], ["Si", 0.9666, 0.6355, 0.8534], ["O", 0.8189, 0.8194, 0.9671], ["O", 0.1256, 0.2568, 0.63], ["O", 0.9723, 0.1069, 0.7096], ["O", 0.527, 0.0926, 0.846], ["O", 0.1212, 0.2758, 0.5112], ["O", 0.6072, 0.6101, 0.6133], ["Si", 0.6394, 0.3774, 0.7183], ["O", 0.9397, 0.7098, 0.509], ["O", 0.0399, 0.0865, 0.5012], ["O", 0.5968, 0.4655, 0.7473], ["O", 0.5145, 0.3394, 0.9277], ["O", 0.7054, 0.9498, 0.6587], ["O", 0.7298, 0.4889, 0.6321], ["O", 0.2983, 0.8952, 0.9297], ["Si", 0.8696, 0.8152, 0.5], ["Si", 0.6302, 0.4958, 0.5974], ["O", 0.5656, 0.6727, 0.7384], ["Si", 0.7356, 0.7368, 0.9505], ["O", 0.8753, 0.9041, 0.532], ["Si", 0.2416, 0.5031, 0.9235], ["O", 0.846, 0.7676, 0.739], ["O", 0.3314, 0.9303, 0.7877], ["O", 0.5462, 0.4138, 0.6092], ["O", 0.296, 0.6007, 0.9033], ["O", 0.9354, 0.2126, 0.6029], ["Si", 0.0699, 0.0354, 0.8737], ["Si", 0.8053, 0.4302, 0.665], ["Si", 0.3362, 0.7234, 0.5646], ["O", 0.2203, 0.4749, 0.7729], ["Si", 0.3244, 0.6979, 0.8785], ["Si", 0.9272, 0.8568, 0.8481], ["O", 0.1016, 0.8453, 0.9309], ["O", 0.5755, 0.1664, 0.4847], ["O", 0.4194, 0.7652, 0.8942], ["O", 0.504, 0.0001, 0.6689], ["O", 0.5657, 0.1456, 0.9804], ["O", 0.8043, 0.1565, 0.745], ["O", 0.6858, 0.6289, 0.6857], ["Si", 0.8232, 0.2223, 0.6219], ["O", 0.8879, 0.8542, 0.8053], ["O", 0.0672, 0.5724, 0.8398], ["O", 0.3261, 0.9438, 0.5137], ["Si", 0.63, 0.3711, 0.9376], ["O", 0.3913, 0.5344, 0.647], ["O", 0.0122, 0.5225, 0.5155], ["Si", 0.7042, 0.4892, 0.5105], ["O", 0.2691, 0.63, 0.5466], ["Si", 0.0057, 0.0278, 0.6771], ["Si", 0.0035, 0.5412, 0.6507], ["O", 0.0353, 0.4409, 0.6272], ["O", 0.1888, 0.4035, 0.8387], ["O", 0.7108, 0.6193, 0.779], ["Si", 0.8912, 0.3211, 0.8532], ["Si", 0.1067, 0.8546, 0.7196], ["O", 0.3226, 0.4102, 0.9197], ["O", 0.2949, 0.0249, 0.5796], ["O", 0.6214, 0.0709, 0.5809], ["O", 0.2359, 0.1244, 0.5174], ["O", 0.1791, 0.3975, 0.5788], ["Mg", 0.2568, 0.2404, 0.6654], ["O", 0.8375, 0.987, 0.5995], ["O", 0.4577, 0.9051, 0.5847], ["O", 0.4767, 0.8471, 0.96], ["O", 0.4562, 0.7121, 0.6744], ["O", 0.9284, 0.5781, 0.891], ["Si", 0.5049, 0.7574, 0.7128], ["Si", 0.0927, 0.4619, 0.8594], ["O", 0.9467, 0.1968, 0.9657], ["Si", 0.8995, 0.857, 0.7602], ["O", 0.3996, 0.2922, 0.861], ["O", 0.2219, 0.4584, 0.5036], ["O", 0.4665, 0.9654, 0.8985], ["Si", 0.5291, 0.1411, 0.804], ["Si", 0.3365, 0.4406, 0.6664], ["O", 0.2162, 0.8428, 0.739], ["O", 0.1735, 0.9712, 0.8797], ["Mg", 0.7267, 0.7069, 0.7274], ["Si", 0.8091, 0.0025, 0.6428], ["O", 0.0958, 0.1445, 0.5693], ["Mg", 0.5882, 0.9353, 0.5637], ["O", 0.6924, 0.4174, 0.9023], ["Si", 0.6548, 0.1438, 0.9499], ["O", 0.033, 0.0812, 0.9133], ["O", 0.224, 0.4024, 0.6534], ["O", 0.3746, 0.5911, 0.7656], ["Si", 0.2787, 0.5695, 0.506], ["O", 0.9851, 0.6491, 0.9577], ["Si", 0.6916, 0.4366, 0.8581], ["O", 0.7078, 0.3725, 0.4993], ["O", 0.3867, 0.4435, 0.8153], ["O", 0.4104, 0.7603, 0.5308], ["O", 0.643, 0.0565, 0.7162], ["Si", 0.7109, 0.8313, 0.8732], ["O", 0.4151, 0.7976, 0.7398], ["O", 0.3986, 0.683, 0.6015], ["O", 0.8818, 0.4621, 0.9534], ["O", 0.6438, 0.9331, 0.8658], ["O", 0.2173, 0.5275, 0.9661], ["O", 0.2025, 0.2213, 0.717], ["O", 0.7306, 0.2411, 0.593], ["O", 0.6552, 0.6926, 0.981], ["O", 0.2594, 0.6796, 0.6563], ["O", 0.3306, 0.9209, 0.6423], ["O", 0.2192, 0.6334, 0.7259], ["O", 0.3184, 0.108, 0.6683], ["O", 0.8884, 0.6036, 0.5693], ["Si", 0.9149, 0.5967, 0.525], ["O", 0.5764, 0.4071, 0.844], ["Mg", 0.8602, 0.3068, 0.9412], ["O", 0.0808, 0.1288, 0.8438], ["O", 0.92, 0.2428, 0.8192], ["O", 0.559, 0.2505, 0.5529], ["Si", 0.7493, 0.6427, 0.8236], ["Si", 0.6115, 0.9655, 0.6876], ["O", 0.7869, 0.3808, 0.838], ["O", 0.994, 0.7555, 0.8578], ["O", 0.2728, 0.8209, 0.5807], ["Si", 0.5668, 0.021, 0.881], ["O", 0.7075, 0.8531, 0.5729], ["O", 0.2385, 0.0971, 0.7683], ["O", 0.751, 0.4165, 0.705], ["O", 0.3579, 0.6467, 0.8375], ["O", 0.3959, 0.5538, 0.4958], ["O", 0.3973, 0.3347, 0.6545], ["Si", 0.3925, 0.3211, 0.9386], ["Si", 0.2823, 0.5402, 0.7424], ["O", 0.229, 0.776, 0.8757], ["O", 0.4002, 0.8306, 0.4616], ["O", 0.8716, 0.6338, 0.8233], ["Si", 0.9074, 0.5751, 0.9362], ["Mg", 0.224, 0.0683, 0.712], ["O", 0.9075, 0.8029, 0.5903], ["O", 0.4279, 0.1114, 0.5301], ["O", 0.6378, 0.1175, 0.7848], ["O", 0.514, 0.2644, 0.802], ["O", 0.1057, 0.9663, 0.6965], ["O", 0.8554, 0.9658, 0.7445], ["O", 0.59, 0.8484, 0.7058], ["O", 0.7545, 0.7744, 0.4982], ["O", 0.3572, 0.208, 0.9303], ["Si", 0.5205, 0.3316, 0.6423], ["O", 0.7929, 0.63, 0.9397], ["O", 0.4172, 0.2969, 0.5001]]}, "structure_after_r2scan": {"lattice_angstrom": [[13.113, 0.0, 0.0], [0.0, 13.113, 0.0], [0.0, 0.0, 35.6]], "sites_fractional": [["In", 0.9865, 0.0042, 0.4571], ["In", 0.2692, 0.3045, 0.4794], ["In", 0.0702, 0.5527, 0.456], ["In", 0.2734, 0.7588, 0.4413], ["In", 0.5228, 0.019, 0.4582], ["In", 0.6988, 0.2578, 0.4608], ["In", 0.4964, 0.5151, 0.4557], ["In", 0.7152, 0.6953, 0.4536], ["Sb", 0.142, 0.3766, 0.4177], ["Sb", 0.3637, 0.1329, 0.4222], ["Sb", 0.1248, 0.8884, 0.4125], ["Sb", 0.3901, 0.6261, 0.4003], ["Sb", 0.6034, 0.3785, 0.4081], ["Sb", 0.8581, 0.1427, 0.4197], ["Sb", 0.6351, 0.8732, 0.415], ["Sb", 0.8876, 0.6186, 0.414], ["In", 0.9995, 0.2533, 0.3712], ["In", 0.259, 0.008, 0.3689], ["In", 0.001, 0.7557, 0.3686], ["In", 0.2497, 0.4971, 0.3656], ["In", 0.4841, 0.2361, 0.3678], ["In", 0.7563, 0.0043, 0.3693], ["In", 0.5138, 0.7669, 0.3644], ["In", 0.7524, 0.4979, 0.3684], ["Sb", 0.125, 0.125, 0.3223], ["Sb", 0.375, 0.375, 0.3223], ["Sb", 0.125, 0.625, 0.3223], ["Sb", 0.375, 0.875, 0.3223], ["Sb", 0.625, 0.125, 0.3223], ["Sb", 0.875, 0.375, 0.3223], ["Sb", 0.625, 0.625, 0.3223], ["Sb", 0.875, 0.875, 0.3223], ["In", 0.0, 0.0, 0.2763], ["In", 0.25, 0.25, 0.2763], ["In", 0.0, 0.5, 0.2763], ["In", 0.25, 0.75, 0.2763], ["In", 0.5, 0.0, 0.2763], ["In", 0.75, 0.25, 0.2763], ["In", 0.5, 0.5, 0.2763], ["In", 0.75, 0.75, 0.2763], ["Sb", 0.125, 0.375, 0.2302], ["Sb", 0.375, 0.125, 0.2302], ["Sb", 0.125, 0.875, 0.2302], ["Sb", 0.375, 0.625, 0.2302], ["Sb", 0.625, 0.375, 0.2302], ["Sb", 0.875, 0.125, 0.2302], ["Sb", 0.625, 0.875, 0.2302], ["Sb", 0.875, 0.625, 0.2302], ["In", 0.0, 0.25, 0.1842], ["In", 0.25, 0.0, 0.1842], ["In", 0.0, 0.75, 0.1842], ["In", 0.25, 0.5, 0.1842], ["In", 0.5, 0.25, 0.1842], ["In", 0.75, 0.0, 0.1842], ["In", 0.5, 0.75, 0.1842], ["In", 0.75, 0.5, 0.1842], ["Sb", 0.125, 0.125, 0.1381], ["Sb", 0.375, 0.375, 0.1381], ["Sb", 0.125, 0.625, 0.1381], ["Sb", 0.375, 0.875, 0.1381], ["Sb", 0.625, 0.125, 0.1381], ["Sb", 0.875, 0.375, 0.1381], ["Sb", 0.625, 0.625, 0.1381], ["Sb", 0.875, 0.875, 0.1381], ["In", 0.0068, 0.9896, 0.0925], ["In", 0.2468, 0.251, 0.0943], ["In", 0.9853, 0.5126, 0.0912], ["In", 0.2481, 0.7479, 0.0892], ["In", 0.4985, 0.0023, 0.0923], ["In", 0.745, 0.2535, 0.0943], ["In", 0.5059, 0.4981, 0.093], ["In", 0.7511, 0.7476, 0.0909], ["Sb", 0.1291, 0.3851, 0.0499], ["Sb", 0.3616, 0.1205, 0.0476], ["Sb", 0.0968, 0.8478, 0.0386], ["Sb", 0.3918, 0.6319, 0.0451], ["Sb", 0.6379, 0.385, 0.0472], ["Sb", 0.8685, 0.1142, 0.0538], ["Sb", 0.6405, 0.8954, 0.0477], ["Sb", 0.8854, 0.6478, 0.0412], ["In", 0.0158, 0.2308, 0.0179], ["In", 0.2073, 0.0121, 0.0085], ["In", 0.9807, 0.821, 0.9647], ["In", 0.2877, 0.4749, 0.008], ["In", 0.4914, 0.26, 0.0135], ["In", 0.7912, 0.9829, 0.9947], ["In", 0.5172, 0.7716, 0.0033], ["In", 0.7419, 0.5444, 0.9941], ["O", 0.3049, 0.0984, 0.8378], ["O", 0.0887, 0.2503, 0.7802], ["Si", 0.1314, 0.3891, 0.6191], ["O", 0.3836, 0.3588, 0.9838], ["O", 0.6925, 0.7614, 0.8363], ["Mg", 0.3524, 0.1726, 0.8798], ["Si", 0.4038, 0.5826, 0.8075], ["Si", 0.674, 0.159, 0.7419], ["O", 0.9632, 0.0975, 0.7808], ["Si", 0.6943, 0.6301, 0.6395], ["O", 0.9758, 0.9727, 0.8564], ["Si", 0.8204, 0.8903, 0.5728], ["Si", 0.493, 0.2135, 0.5165], ["Si", 0.0095, 0.187, 0.807], ["O", 0.5249, 0.5932, 0.8045], ["Si", 0.8975, 0.6931, 0.6014], ["O", 0.5625, 0.387, 0.6792], ["O", 0.6942, 0.5681, 0.8486], ["Si", 0.3735, 0.0104, 0.6691], ["O", 0.1307, 0.4933, 0.8995], ["O", 0.8253, 0.3302, 0.6497], ["O", 0.9843, 0.407, 0.8559], ["Si", 0.3397, 0.9205, 0.596], ["O", 0.0941, 0.7732, 0.6888], ["O", 0.7428, 0.087, 0.9576], ["O", 0.8629, 0.277, 0.89], ["O", 0.6259, 0.4683, 0.9681], ["O", 0.0471, 0.0889, 0.6394], ["O", 0.4313, 0.1034, 0.7783], ["O", 0.9074, 0.8697, 0.4616], ["O", 0.2069, 0.6357, 0.4751], ["O", 0.2784, 0.3024, 0.7824], ["O", 0.7986, 0.1323, 0.6492], ["O", 0.6915, 0.2797, 0.9459], ["O", 0.5252, 0.9285, 0.5086], ["Si", 0.257, 0.4089, 0.8034], ["Si", 0.1621, 0.6713, 0.6854], ["O", 0.5476, 0.2305, 0.6273], ["O", 0.6703, 0.791, 0.9121], ["Si", 0.4141, 0.8788, 0.9199], ["Si", 0.9995, 0.0976, 0.9556], ["Si", 0.8915, 0.0921, 0.7443], ["O", 0.6087, 0.1197, 0.9066], ["O", 0.321, 0.4688, 0.7103], ["Si", 0.1904, 0.8809, 0.9022], ["Si", 0.3199, 0.0549, 0.536], ["Si", 0.3225, 0.8927, 0.7459], ["O", 0.0995, 0.1125, 0.9843], ["Si", 0.1969, 0.2288, 0.7608], ["Si", 0.6108, 0.1932, 0.5879], ["O", 0.6371, 0.5632, 0.4824], ["O", 0.9424, 0.991, 0.9675], ["Si", 0.0435, 0.1799, 0.6086], ["O", 0.0891, 0.5728, 0.6809], ["Si", 0.1125, 0.16, 0.5234], ["O", 0.8242, 0.8626, 0.8754], ["Si", 0.5881, 0.5886, 0.7657], ["O", 0.8888, 0.5183, 0.6717], ["O", 0.338, 0.9793, 0.7131], ["Mg", 0.1085, 0.4168, 0.5307], ["Si", 0.4181, 0.8669, 0.5046], ["O", 0.9862, 0.6548, 0.6299], ["Si", 0.4705, 0.3529, 0.8329], ["O", 0.8184, 0.5484, 0.5073], ["O", 0.0114, 0.8669, 0.749], ["O", 0.7904, 0.685, 0.6232], ["O", 0.6678, 0.4952, 0.5544], ["Si", 0.324, 0.0635, 0.7969], ["Si", 0.3707, 0.6649, 0.6436], ["O", 0.9025, 0.9656, 0.666], ["O", 0.6312, 0.273, 0.7318], ["Si", 0.9591, 0.6483, 0.8513], ["O", 0.8104, 0.8312, 0.966], ["O", 0.1187, 0.2653, 0.6297], ["O", 0.9655, 0.1166, 0.7081], ["O", 0.5236, 0.1017, 0.844], ["O", 0.1181, 0.2783, 0.5095], ["O", 0.6011, 0.6159, 0.6098], ["Si", 0.6291, 0.3891, 0.7173], ["O", 0.9418, 0.7158, 0.5082], ["O", 0.0395, 0.0852, 0.5017], ["O", 0.5853, 0.4764, 0.7464], ["O", 0.507, 0.351, 0.9262], ["O", 0.699, 0.958, 0.6581], ["O", 0.7214, 0.496, 0.632], ["O", 0.2939, 0.909, 0.9262], ["Si", 0.868, 0.8184, 0.4997], ["Si", 0.6252, 0.5004, 0.5955], ["O", 0.5584, 0.6829, 0.7371], ["Si", 0.7278, 0.7477, 0.9498], ["O", 0.8725, 0.9078, 0.5318], ["Si", 0.2366, 0.5169, 0.9225], ["O", 0.8326, 0.7807, 0.7389], ["O", 0.3269, 0.9415, 0.787], ["O", 0.5394, 0.4206, 0.6076], ["O", 0.2936, 0.6144, 0.9032], ["O", 0.9295, 0.224, 0.6033], ["Si", 0.0632, 0.0468, 0.8723], ["Si", 0.7967, 0.4395, 0.6652], ["Si", 0.3335, 0.7274, 0.5635], ["O", 0.2141, 0.4879, 0.7722], ["Si", 0.319, 0.71, 0.8772], ["Si", 0.9198, 0.8685, 0.8469], ["O", 0.0989, 0.859, 0.9299], ["O", 0.5774, 0.1667, 0.486], ["O", 0.4145, 0.7782, 0.8915], ["O", 0.4963, 0.0095, 0.6676], ["O", 0.5553, 0.1579, 0.9773], ["O", 0.7964, 0.1697, 0.7424], ["O", 0.6754, 0.648, 0.6818], ["Si", 0.8175, 0.231, 0.6226], ["O", 0.8801, 0.8704, 0.8041], ["O", 0.0578, 0.5824, 0.8375], ["O", 0.3249, 0.9478, 0.5138], ["Si", 0.6221, 0.384, 0.9363], ["O", 0.3868, 0.5418, 0.6474], ["O", 0.0163, 0.528, 0.5131], ["Si", 0.709, 0.4908, 0.5099], ["O", 0.2679, 0.6336, 0.5457], ["Si", 0.9987, 0.0362, 0.676], ["Si", 0.9965, 0.5494, 0.6524], ["O", 0.0276, 0.4489, 0.6291], ["O", 0.1793, 0.4131, 0.8371], ["O", 0.7022, 0.6293, 0.7777], ["Si", 0.8839, 0.3327, 0.8523], ["Si", 0.0993, 0.8645, 0.7188], ["O", 0.3163, 0.4232, 0.9184], ["O", 0.2931, 0.0287, 0.5795], ["O", 0.6177, 0.0756, 0.5836], ["O", 0.2335, 0.1287, 0.5182], ["O", 0.1678, 0.4065, 0.5785], ["Mg", 0.2506, 0.2489, 0.6637], ["O", 0.8346, 0.9932, 0.599], ["O", 0.4555, 0.9089, 0.5865], ["O", 0.4679, 0.8555, 0.9586], ["O", 0.4467, 0.7209, 0.6738], ["O", 0.92, 0.594, 0.8891], ["Si", 0.496, 0.7674, 0.7117], ["Si", 0.0853, 0.474, 0.8583], ["O", 0.9418, 0.2073, 0.9643], ["Si", 0.8891, 0.8698, 0.759], ["O", 0.3931, 0.3025, 0.8597], ["O", 0.2303, 0.4569, 0.5041], ["O", 0.4647, 0.977, 0.8977], ["Si", 0.5237, 0.1517, 0.8025], ["Si", 0.3297, 0.4482, 0.6658], ["O", 0.2072, 0.8561, 0.7395], ["O", 0.1658, 0.9802, 0.876], ["Mg", 0.7159, 0.7178, 0.7254], ["Si", 0.8033, 0.0093, 0.6419], ["O", 0.0895, 0.1534, 0.5688], ["Mg", 0.5848, 0.9405, 0.5643], ["O", 0.6851, 0.428, 0.9007], ["Si", 0.6478, 0.1574, 0.9484], ["O", 0.0347, 0.0958, 0.9122], ["O", 0.2173, 0.4109, 0.6526], ["O", 0.3721, 0.5985, 0.7642], ["Si", 0.2805, 0.5705, 0.5054], ["O", 0.9786, 0.6649, 0.9549], ["Si", 0.6849, 0.4479, 0.8568], ["O", 0.7162, 0.3735, 0.4995], ["O", 0.3791, 0.454, 0.8144], ["O", 0.4097, 0.7662, 0.5309], ["O", 0.635, 0.0676, 0.7144], ["Si", 0.7037, 0.84, 0.8722], ["O", 0.4065, 0.8063, 0.7392], ["O", 0.3945, 0.6877, 0.6008], ["O", 0.8776, 0.4746, 0.9512], ["O", 0.6408, 0.9444, 0.8647], ["O", 0.2102, 0.539, 0.9651], ["O", 0.1975, 0.231, 0.7155], ["O", 0.7247, 0.2484, 0.5939], ["O", 0.6488, 0.7033, 0.9806], ["O", 0.251, 0.6846, 0.6543], ["O", 0.3233, 0.9259, 0.6421], ["O", 0.219, 0.6452, 0.7245], ["O", 0.3106, 0.1155, 0.6669], ["O", 0.902, 0.6081, 0.5687], ["Si", 0.9201, 0.6017, 0.5238], ["O", 0.5699, 0.418, 0.8423], ["Mg", 0.8547, 0.3174, 0.94], ["O", 0.0725, 0.139, 0.8417], ["O", 0.9152, 0.258, 0.8175], ["O", 0.5556, 0.2537, 0.5533], ["Si", 0.7412, 0.654, 0.8221], ["Si", 0.6038, 0.9753, 0.6863], ["O", 0.7807, 0.3929, 0.8366], ["O", 0.9898, 0.768, 0.8546], ["O", 0.2699, 0.8247, 0.58], ["Si", 0.5637, 0.0329, 0.8797], ["O", 0.7052, 0.8589, 0.5739], ["O", 0.2331, 0.1081, 0.7672], ["O", 0.7406, 0.43, 0.7051], ["O", 0.3493, 0.6566, 0.8361], ["O", 0.3993, 0.5622, 0.4963], ["O", 0.3902, 0.3423, 0.6535], ["Si", 0.3854, 0.3341, 0.9377], ["Si", 0.2782, 0.5496, 0.7412], ["O", 0.2224, 0.7861, 0.874], ["O", 0.4004, 0.8357, 0.4614], ["O", 0.8637, 0.6473, 0.8213], ["Si", 0.9007, 0.5887, 0.9346], ["Mg", 0.2177, 0.078, 0.7108], ["O", 0.9062, 0.8096, 0.5906], ["O", 0.4256, 0.1157, 0.5303], ["O", 0.632, 0.1289, 0.7829], ["O", 0.5075, 0.2749, 0.8006], ["O", 0.0987, 0.9759, 0.6956], ["O", 0.8458, 0.9786, 0.7431], ["O", 0.5806, 0.8593, 0.7051], ["O", 0.7543, 0.7737, 0.4996], ["O", 0.3478, 0.2216, 0.9296], ["Si", 0.5133, 0.3405, 0.6413], ["O", 0.7855, 0.6412, 0.939], ["O", 0.419, 0.3001, 0.4992]]}, "definitions": "The barrier for holes is the channel's valence edge less the insulator's, and that for electrons is the insulator's conduction edge less the channel's. By our own rule, the glass's valence edge passes over one filled level for every 20 anions, which in oxides usually puts it 0.2 to 0.7 eV under the highest, and with nitrogen can put it further. Its conduction edge passes over up to as many empty levels that are spread over fewer than ten atoms.", "notes_on_the_results": {"caveats": ["The channel has next to no gap in this calculation, and any that the real one has would lower the barrier for electrons."]}, "run_times": ["r²SCAN and HSE06 on the channel's crystal in our DFT code (8 atoms): 59 s on 16 vCPUs (AMD EPYC).", "melt, quench and vibrations of the glass with PET-MAD, 6 runs (116 atoms): 1,085 to 1,237 s each on 4 vCPUs (Intel Xeon).", "r²SCAN relaxation of the glass in our DFT code, 6 runs (116 atoms): 180 to 485 s each on 16 vCPUs (AMD EPYC, Intel Xeon).", "levels of the glass in our DFT code, once with HSE06 and twice with dielectric-dependent PBE0, 6 runs (116 atoms): 208 to 313 s each on 16 vCPUs (AMD EPYC).", "melt and quench of the insulator on the channel with PET-MAD, 10 runs (303 atoms): 1,390 to 2,011 s each on 16 vCPUs (AMD EPYC).", "r²SCAN relaxation of the stack in our DFT code, 10 runs (303 atoms): 459 to 1,261 s each on 16 vCPUs (AMD EPYC, Intel Xeon)."]}